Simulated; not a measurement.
{"formula": "YbSe", "space_group": "Fm-3m", "property": "the elastic constants, and the bulk, shear and Young's moduli", "method": {"name": "small strains, starting from the crystal as relaxed in r²SCAN", "program": "VASP 6.6.1", "run_in": "r²SCAN", "as_run": ["VASP strained the relaxed crystal, in r²SCAN."], "in_general": "The cell is strained slightly along each independent direction, its atoms are relaxed, and the elastic constants are read from the stresses, in the ground state's own method and magnetic order. The moduli are Hill's means for a dense polycrystal at 0 K. They say how a perfect crystal gives at first, and nothing of when it yields or breaks. Our DFT code, VASP or ABINIT gives the forces and stresses, and our own scripts fit the constants to them. Outside our DFT code they also relax the atoms, and they correct VASP's stress for its cutoff."}, "notes": ["VASP strained the relaxed crystal, in r²SCAN."], "structure": {"cell": {"a": 5.809}, "sites": [["Yb", "4a", 0, 0, 0], ["Se", "4b", 0.5, 0.5, 0.5]], "relaxed_in": "r²SCAN", "starting_structure": "a measured one from the Crystallography Open Database"}, "values": {"bulk_modulus_in_GPa": 58, "shear_modulus_in_GPa": 44, "Young's_modulus_in_GPa": 106}, "notes_on_the_results": {"notes": ["Elastic constants in GPa (atoms relaxed under strains of about 2%): C₁₁ = 151, C₁₂ = 11.5, C₄₄ = 32.7.", "A polycrystal, by Hill's mean: bulk modulus 57.9 GPa, shear modulus 44.5 GPa, Young's modulus 106 GPa, Poisson's ratio 0.19."]}, "run_times": {"this_calculation": ["The learned potential PET-OMat, finite-difference Hessian to precondition DFT's relaxation, 2 runs (2 atoms): 1 s each on 4 vCPUs (AMD EPYC).", "VASP, r²SCAN relaxation in a fixed cell for the elastic constants, 2 runs (2 atoms, 20×20×20 k-mesh, 1 step): 7.0 to 10 min each on 16 vCPUs.", "Together these used 4.5 vCPU-hours."]}}